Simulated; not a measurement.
{"series": "A molecule breaks one of a surface atom's bonds (the proton's relay: none; the surface: Si₀.₅Ge₀.₅(100)-(2×1), with one F on each dimer atom; the site: 3; the bond: to *SiF (a dimer bond); the atom's end groups: F; the atom's bonds to the solid: 3)", "what_changes": "the etchant", "about": "These values are gathered from the members' own records, and the series may have further members that aren't given here. A pair of members is compared in the methods that have both. The methods disagree on it if two put it in opposite orders, each by more than any stated margin, and it's otherwise too close to tell if one is within that margin. Signs are counted likewise. A percentage is null where the mean size is within the margin. Agreement between methods doesn't show that they're right.", "quantities": [{"quantity": "the adsorption energy, in eV", "methods_and_checks": ["Plane-wave PAW DFT on slabs in the DFT code, with no zero-point terms. A learned potential proposed the structures, r²SCAN+rVV10 converged them, and any other method is a single point on those. Where 17 saddles from the same search were set against experiments, mostly for small molecules on silicon and metals, r²SCAN+rVV10's energy from the gas was off by 0.38 eV on average (70% of their mean size), and too low in 16. Against seven measured activation energies of eliminations from silanes, halodisilanes and germanes in the gas, r²SCAN+rVV10 with zero-point terms was off by 0.18 eV on average (8%), and missed our mark on the changes between like reactions (0.28 eV off, or about 100% of their mean size). On those molecules ωB97M-V (7%) and CCSD(T) (5%) met our marks. The highest step of one atom's removal didn't predict the measured activation energies of eight whole etches of Si and SiO₂, and missed our mark. Three of those, all by halogens or their atoms, had a stage for which no path to a stable product was found, and the other five were off by 0.8 eV on average (about 80%). RPBE has no dispersion term, so can put a state that dispersion binds, as it does a large adsorbed molecule, far too high. The methods' agreement is therefore also counted without it."], "members": [{"member": "F₂", "note": "Its own record lists a doubt. A search for the etchant's first reaction there has a record of its own.", "r²SCAN+rVV10": -0.28, "HSE06-D3(BJ)": -0.04, "rev-vdW-DF2": -0.19, "RPBE": 0.18}, {"member": "HF", "note": "Its own record lists a doubt.", "r²SCAN+rVV10": -0.58, "HSE06-D3(BJ)": -0.46, "rev-vdW-DF2": -0.49, "RPBE": -0.11, "ωB97M-V": -0.56}], "agreement": {"margin": 0.03, "all methods but RPBE": {"on_each_member's_sign": {"agree": 2, "disagree": 0}, "on_each_pair's_order": {"agree": 1, "disagree": 0}}, "all methods": {"on_each_member's_sign": {"agree": 1, "disagree": 1}, "on_each_pair's_order": {"agree": 1, "disagree": 0}}, "HSE06-D3(BJ) against r²SCAN+rVV10": {"on_each_member's_sign": {"agree": 2, "disagree": 0}, "on_each_pair's_order": {"agree": 1, "disagree": 0}, "mean_difference": 0.18, "mean_absolute_difference_as_percent_of_the_mean_size": 41.9, "mean_absolute_difference_in_changes_between_members_as_percent_of_their_mean_size": 40.0}, "rev-vdW-DF2 against r²SCAN+rVV10": {"on_each_member's_sign": {"agree": 2, "disagree": 0}, "on_each_pair's_order": {"agree": 1, "disagree": 0}, "mean_difference": 0.09, "mean_absolute_difference_as_percent_of_the_mean_size": 20.9, "mean_absolute_difference_in_changes_between_members_as_percent_of_their_mean_size": 0.0}, "RPBE against r²SCAN+rVV10": {"on_each_member's_sign": {"agree": 1, "disagree": 1}, "on_each_pair's_order": {"agree": 1, "disagree": 0}, "mean_difference": 0.465, "mean_absolute_difference_as_percent_of_the_mean_size": 108.1, "mean_absolute_difference_in_changes_between_members_as_percent_of_their_mean_size": 3.3}}}, {"quantity": "the reaction energy, in eV", "methods_and_checks": ["Plane-wave PAW DFT on slabs in the DFT code, with no zero-point terms. A learned potential proposed the structures, r²SCAN+rVV10 converged them, and any other method is a single point on those. Where 17 saddles from the same search were set against experiments, mostly for small molecules on silicon and metals, r²SCAN+rVV10's energy from the gas was off by 0.38 eV on average (70% of their mean size), and too low in 16. Against seven measured activation energies of eliminations from silanes, halodisilanes and germanes in the gas, r²SCAN+rVV10 with zero-point terms was off by 0.18 eV on average (8%), and missed our mark on the changes between like reactions (0.28 eV off, or about 100% of their mean size). On those molecules ωB97M-V (7%) and CCSD(T) (5%) met our marks. The highest step of one atom's removal didn't predict the measured activation energies of eight whole etches of Si and SiO₂, and missed our mark. Three of those, all by halogens or their atoms, had a stage for which no path to a stable product was found, and the other five were off by 0.8 eV on average (about 80%). RPBE has no dispersion term, so can put a state that dispersion binds, as it does a large adsorbed molecule, far too high. The methods' agreement is therefore also counted without it."], "members": [{"member": "F₂", "note": "Its own record lists a doubt. A search for the etchant's first reaction there has a record of its own.", "r²SCAN+rVV10": -7.71, "HSE06-D3(BJ)": -7.41, "rev-vdW-DF2": -7.2, "RPBE": -6.51, "ωB97M-V": -7.79}, {"member": "HF", "note": "Its own record lists a doubt.", "r²SCAN+rVV10": -0.87, "HSE06-D3(BJ)": -0.6, "rev-vdW-DF2": -0.68, "RPBE": -0.18, "ωB97M-V": -0.89}], "agreement": {"margin": 0.03, "all methods but RPBE": {"on_each_member's_sign": {"agree": 2, "disagree": 0}, "on_each_pair's_order": {"agree": 1, "disagree": 0}}, "all methods": {"on_each_member's_sign": {"agree": 2, "disagree": 0}, "on_each_pair's_order": {"agree": 1, "disagree": 0}}, "HSE06-D3(BJ) against r²SCAN+rVV10": {"on_each_member's_sign": {"agree": 2, "disagree": 0}, "on_each_pair's_order": {"agree": 1, "disagree": 0}, "mean_difference": 0.285, "mean_absolute_difference_as_percent_of_the_mean_size": 6.6, "mean_absolute_difference_in_changes_between_members_as_percent_of_their_mean_size": 0.4}, "rev-vdW-DF2 against r²SCAN+rVV10": {"on_each_member's_sign": {"agree": 2, "disagree": 0}, "on_each_pair's_order": {"agree": 1, "disagree": 0}, "mean_difference": 0.35, "mean_absolute_difference_as_percent_of_the_mean_size": 8.2, "mean_absolute_difference_in_changes_between_members_as_percent_of_their_mean_size": 4.7}, "ωB97M-V against r²SCAN+rVV10": {"on_each_member's_sign": {"agree": 2, "disagree": 0}, "on_each_pair's_order": {"agree": 1, "disagree": 0}, "mean_difference": -0.05, "mean_absolute_difference_as_percent_of_the_mean_size": 1.2, "mean_absolute_difference_in_changes_between_members_as_percent_of_their_mean_size": 0.9}, "RPBE against r²SCAN+rVV10": {"on_each_member's_sign": {"agree": 2, "disagree": 0}, "on_each_pair's_order": {"agree": 1, "disagree": 0}, "mean_difference": 0.945, "mean_absolute_difference_as_percent_of_the_mean_size": 22.0, "mean_absolute_difference_in_changes_between_members_as_percent_of_their_mean_size": 7.5}}}]}